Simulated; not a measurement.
{"formula": "CaMgSi", "space_group": "P-62m", "property": "effective masses", "method": {"name": "r²SCAN without spin–orbit coupling or phonons, as the bare bands' conductivity masses, averaged over each edge's carriers at 300 K", "program": "The DFT code and BoltzTraP2 26.3.1"}, "notes": ["A carrier's mass is the harmonic mean over directions.", "The distance to the next band is the least at one k-point, among the states within 0.1 eV of the edge."], "caution": "Some of these results are doubtful; see the notes after them.", "structure": {"cell": {"a": 7.273, "c": 4.456}, "sites": [["Ca", "3f", 0.4235, 0, 0], ["Mg", "3g", 0.7486, 0, 0.5], ["Si", "1a", 0, 0, 0], ["Si", "2d", "1/3", "2/3", 0.5]], "relaxed_in": "r²SCAN", "starting_structure": "a calculated one from the Open Quantum Materials Database"}, "values": {"electron_mass_mₑ": 0.18, "electron_masses_by_direction_mₑ": {"in the ab plane": 0.44, "along c": 0.082}, "electron_density_of_states_mass_mₑ": 0.21, "effective_density_of_conduction_states_at_300_K_per_cm3": 2.4e+18, "conduction_bottom_at": "Γ", "distance_to_the_next_conduction_band_eV": 1.39, "hole_mass_mₑ": 0.26, "hole_masses_by_direction_mₑ": {"in the ab plane": 0.7, "along c": 0.12}, "hole_density_of_states_mass_mₑ": 0.35, "effective_density_of_valence_states_at_300_K_per_cm3": 5.3e+18, "valence_top_at": "Γ", "distance_to_the_next_valence_band_eV": 0.11}, "ground_state": {"method": "r²SCAN", "program": "dft", "energy_above_hull_meV_per_atom": 13, "magnetic_order": "none"}, "notes_on_the_results": {"notes": ["The gap of these bands, 0.12 eV, is well under HSE06's with spin–orbit coupling, 0.33, so a light band's mass is probably too light.", "The remaining notes are on the crystal's structure and ground state.", "The crystal lies 13 meV per atom above another structure of this formula, a measured one (COD 4000954) in space group Pnma.", "In r²SCAN, a gap as narrow as this crystal's is often half the real one, or less."], "on_the_method": {"known_error": "These bands' gap is far from HSE06's, which our tests don't cover, and a light band's mass can then be off by a factor of two or more."}}, "run_times": {"this_property": ["r²SCAN single point with band energies, 3 runs (9 atoms, 175 k-points): from 13 s (bands at 109 k-points) to 17 s (bands at 98 k-points) on 4 vCPUs (AMD EPYC), summing to 45 s.", "r²SCAN single point with band energies, 3 runs (9 atoms, 175 k-points): from 7 s (bands at 133 k-points) to 13 s (bands at 320 k-points) on 16 vCPUs (AMD EPYC), summing to 31 s.", "BoltzTraP2, band interpolation and Boltzmann transport (9 atoms, 4 bands, 347 irreducible k-points): 14 s on 4 vCPUs (AMD EPYC).", "Together these used 12 vCPU-minutes."]}}